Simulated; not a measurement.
{"material": "amorphous Hf₅₇W₃₀La₈Ta₅ oxide", "family": "optical oxide films and glasses", "design": {"base": "Hf", "second": "W", "second_percent": 30, "third": "La", "third_percent": 8, "fourth": "Ta", "fourth_percent": 5}, "nominal_atomic_percent": {"Hf": 17.35, "La": 2.44, "O": 69.56, "Ta": 1.52, "W": 9.13}, "method": "One cell of this glass, which learned potentials quenched from the melt and DFT then relaxed. One cell's values scatter about the glass's. Springs kept the hot anions from pairing. So fast a quench leaves more disorder than a real glass has, and the composition may really crystallise or unmix. VASP then calculated the cells in r²SCAN+rVV10 at one k-point, without spin. A cell counts as relaxed if no force is over 0.15 eV/Å. A learned potential proposes how the ions follow a strain or a field, and directions in which it slides are pinned. That can leave one cell's modulus a fifth too high. The moduli are Voigt's averages, an upper bound. Neighbours are counted within 1.32 times the cation's usual distance to its three nearest anions, and their means are over the cations. The mean bond length averages each kind of bond's median. The formation energy is from the elements' crystals and molecules, whose runs had their own cutoff and k-meshes, with no correction. The electrons' responses are plain r²SCAN's. The spectrum is of independent electrons on a finer mesh, with the empty bands raised by HSE06's shift. Tauc's line is fitted where α is 30,000 to 200,000 per cm, and no gap is given where it ends well below the cells' lowest transitions. The index is at 633 nm, from ε∞ in a finite field, with that spectrum's dispersion.", "check_against_measurements": {"summary": "Against measurements on dense films and bulk glasses of oxides and oxynitrides, this method's mean error, and its root-mean-square error in a change, were: density 1% low and 5% (45 cases); Young's modulus 18% low and 21% (29 cases); index 1% high and 3% (34 cases); dielectric constant κ 3% low and 37% (76 cases); Tauc gap 13% low and 23% (31 cases, and 1 with no value). Over amorphous materials of all sorts, they were 1% high and 2% for 50 bond lengths, and 1% high and 13% for 53 coordination numbers. No formation energy or thermal conductivity was compared.", "properties": {"density": {"bar": "met", "least_change_taken_as_resolved": "12%"}, "Young's modulus": {"bar": "missed, with an error in a change of 21% (23% among films), against a bar of 11% and 64% for predicting no change", "least_change_taken_as_resolved": "26%"}, "refractive index": {"bar": "missed, with an error in a change of 4.1% among films, against a bar of 3.5% and 19% for predicting no change", "least_change_taken_as_resolved": "7%"}, "dielectric constant κ": {"bar": "missed, with an error in a change of 37% (45% among films), against a bar of 15% and 90% for predicting no change", "least_change_taken_as_resolved": "57%"}, "Tauc gap": {"bar": "missed, with an error in a change of 23%, against a bar of 9% and 39% for predicting no change", "least_change_taken_as_resolved": "26%"}, "mean bond length": {"bar": "missed, with an error in a change of 2.7% among films, against a bar of 2% and 22% for predicting no change", "least_change_taken_as_resolved": "4%"}, "mean coordination number": {"bar": "missed, with an error in a change of 13% (15% among films), against a bar of 10% and 69% for predicting no change", "least_change_taken_as_resolved": "17%"}}}, "atoms_in_the_cell": {"Hf": 17, "La": 3, "O": 68, "Ta": 1, "W": 9}, "density_g_per_cm3": 7.007, "youngs_modulus_gpa": 70.91, "mean_coordination": 6.067, "mean_bond_length_angstrom": 2.073, "formation_energy_ev_per_atom": -3.15, "bulk_modulus_gpa": 57.551, "shear_modulus_gpa": 27.386, "failures": [], "structure_from_the_learned_potential": {"cubic_cell_side_angstrom": 11.545, "positions_angstrom": {"Hf": [[7.65, 1.544, 9.604], [8.835, 2.874, 3.939], [6.377, 5.289, 9.259], [3.045, 2.557, 4.807], [6.984, 3.525, 0.453], [11.344, 7.613, 11.384], [6.089, 6.831, 1.365], [1.299, 11.256, 6.972], [7.713, 3.898, 6.849], [5.617, 3.888, 3.869], [10.237, 10.374, 9.742], [3.084, 9.13, 1.086], [10.084, 1.945, 0.11], [3.771, 4.588, 7.215], [4.583, 1.405, 1.943], [6.053, 0.853, 5.089], [2.152, 9.486, 9.383]], "La": [[10.51, 4.55, 9.325], [2.851, 5.502, 2.583], [9.457, 0.81, 6.843]], "O": [[3.77, 3.082, 2.93], [4.344, 5.496, 9.171], [6.488, 8.304, 2.755], [1.725, 1.34, 3.502], [9.464, 4.206, 0.354], [3.389, 9.847, 10.884], [5.886, 4.79, 7.28], [6.845, 3.456, 9.923], [5.293, 5.403, 2.572], [6.193, 1.956, 3.21], [7.368, 4.122, 4.854], [1.893, 9.215, 7.236], [0.85, 3.789, 1.9], [3.019, 6.565, 6.78], [4.121, 0.509, 3.926], [8.727, 0.034, 8.849], [2.105, 4.596, 8.723], [5.298, 2.662, 0.672], [11.176, 10.926, 7.986], [8.142, 6.445, 1.921], [2.401, 10.363, 2.564], [10.82, 6.371, 1.447], [4.21, 7.55, 1.337], [2.93, 1.719, 9.878], [7.805, 3.86, 2.314], [2.093, 3.379, 6.476], [2.648, 0.788, 5.859], [3.199, 9.567, 5.058], [8.376, 5.003, 8.307], [3.92, 4.621, 4.994], [7.988, 1.793, 0.1], [5.24, 10.868, 1.694], [2.957, 5.213, 0.07], [0.854, 10.77, 5.031], [11.417, 4.652, 7.018], [8.039, 1.261, 4.968], [2.861, 11.225, 8.348], [4.254, 2.744, 7.933], [5.331, 0.288, 6.885], [8.725, 9.113, 9.056], [7.556, 2.103, 7.595], [8.153, 10.596, 2.034], [10.842, 2.174, 4.433], [0.439, 2.593, 10.732], [9.565, 2.516, 9.687], [1.145, 11.283, 10.399], [0.199, 1.695, 6.892], [6.471, 10.546, 4.33], [1.149, 3.679, 4.326], [5.731, 0.774, 9.61], [2.755, 7.558, 9.605], [7.078, 8.282, 0.095], [9.769, 8.91, 11.337], [9.575, 3.261, 6.059], [7.051, 7.162, 9.246], [0.519, 7.361, 5.803], [9.949, 4.696, 3.506], [6.437, 5.486, 11.417], [0.672, 6.058, 10.359], [9.515, 6.574, 10.435], [0.288, 8.904, 9.819], [0.392, 1.226, 1.26], [9.968, 2.257, 2.233], [2.905, 1.055, 0.885], [1.418, 8.175, 0.846], [5.027, 2.543, 5.408], [2.584, 7.27, 4.107], [10.11, 0.101, 11.182]], "Ta": [[4.387, 0.971, 8.372]], "W": [[6.632, 10.074, 2.609], [8.292, 7.942, 10.335], [9.456, 5.271, 1.876], [0.216, 3.292, 5.97], [1.708, 1.293, 11.06], [0.322, 2.341, 2.744], [2.162, 7.8, 5.808], [2.557, 5.786, 9.991], [2.527, 11.0, 4.245]]}}, "structure_relaxed_by_dft": {"cubic_cell_side_angstrom": 11.474, "positions_angstrom": {"Hf": [[7.573, 1.536, 9.543], [8.769, 2.828, 3.915], [6.338, 5.29, 9.209], [3.042, 2.546, 4.772], [6.928, 3.519, 0.452], [11.303, 7.639, 11.358], [6.059, 6.804, 1.376], [1.287, 11.218, 6.94], [7.654, 3.889, 6.816], [5.615, 3.836, 3.794], [10.172, 10.315, 9.683], [3.201, 9.22, 1.019], [10.028, 1.956, 0.089], [3.731, 4.564, 7.185], [4.557, 1.359, 1.913], [6.009, 0.795, 5.061], [2.126, 9.4, 9.317]], "La": [[10.465, 4.567, 9.26], [2.819, 5.473, 2.588], [9.404, 0.803, 6.813]], "O": [[3.755, 3.026, 2.881], [4.303, 5.445, 9.122], [6.531, 8.149, 2.857], [1.717, 1.324, 3.47], [9.456, 4.179, 0.361], [3.472, 9.832, 10.699], [5.839, 4.769, 7.233], [6.781, 3.442, 9.856], [5.246, 5.354, 2.524], [6.175, 1.883, 3.156], [7.331, 4.084, 4.823], [1.866, 9.159, 7.2], [0.798, 3.804, 1.849], [2.963, 6.505, 6.753], [4.098, 0.49, 3.892], [8.659, 0.027, 8.804], [2.053, 4.533, 8.704], [5.241, 2.637, 0.647], [11.082, 10.857, 7.916], [8.127, 6.386, 1.885], [2.318, 10.265, 2.557], [10.836, 6.377, 1.513], [4.222, 7.577, 1.307], [2.924, 1.705, 9.81], [7.739, 3.812, 2.315], [2.076, 3.391, 6.422], [2.631, 0.807, 5.829], [3.191, 9.523, 5.059], [8.307, 5.015, 8.277], [3.909, 4.579, 4.941], [7.939, 1.798, 0.095], [5.101, 10.652, 1.657], [2.973, 5.183, 0.123], [0.829, 10.7, 5.012], [11.343, 4.692, 6.943], [7.998, 1.207, 4.933], [2.835, 11.149, 8.288], [4.236, 2.699, 7.836], [5.307, 0.228, 6.85], [8.683, 9.043, 9.014], [7.47, 2.083, 7.537], [8.073, 10.528, 2.035], [10.781, 2.138, 4.427], [0.435, 2.569, 10.617], [9.497, 2.521, 9.598], [1.107, 11.176, 10.3], [0.21, 1.721, 6.894], [6.367, 10.435, 4.259], [1.141, 3.661, 4.26], [5.685, 0.734, 9.593], [2.74, 7.489, 9.534], [7.007, 8.332, 0.19], [9.7, 8.9, 11.323], [9.522, 3.241, 6.046], [6.958, 7.186, 9.251], [0.484, 7.348, 5.734], [9.9, 4.631, 3.512], [6.424, 5.48, 11.347], [0.669, 6.029, 10.374], [9.431, 6.55, 10.443], [0.24, 8.8, 9.704], [0.42, 1.246, 1.226], [9.907, 2.219, 2.22], [2.899, 0.92, 0.853], [1.487, 8.291, 0.727], [5.026, 2.51, 5.338], [2.582, 7.244, 4.078], [10.048, 0.108, 11.132]], "Ta": [[4.358, 0.938, 8.331]], "W": [[6.564, 9.914, 2.562], [8.221, 7.929, 10.339], [9.472, 5.251, 1.871], [0.201, 3.297, 5.929], [1.69, 1.256, 10.978], [0.321, 2.345, 2.725], [2.138, 7.765, 5.777], [2.53, 5.73, 9.964], [2.49, 10.93, 4.209]]}}, "run_times": ["melt and quench on the learned potential PET-MAD-S 1.6 (with VASP's single points, to correct its pressure), 6 runs (98 to 101 atoms): 6,732 to 13,010 s each on 4 vCPUs (AMD EPYC).", "r²SCAN+rVV10 relaxation in VASP, 6 runs (98 to 101 atoms): 915 to 8,811 s each on 16 vCPUs (AMD EPYC, Intel Xeon).", "r²SCAN response to a field in VASP, 4 runs (98 to 101 atoms): 4,141 to 4,626 s each on 16 vCPUs (AMD EPYC).", "a step, with no result, 2 runs: 5,800 to 7,852 s each on 16 vCPUs (AMD EPYC).", "r²SCAN+rVV10 force constants in VASP, 4 runs (98 to 101 atoms): 765 to 1,305 s each on 16 vCPUs (AMD EPYC, Intel Xeon).", "r²SCAN+rVV10 elastic constants in VASP, 6 runs (98 to 101 atoms): 1,422 to 5,495 s each on 16 vCPUs (AMD EPYC).", "HSE06 levels in VASP, 4 runs (98 to 101 atoms): 323 to 431 s each on 16 vCPUs (AMD EPYC, Intel Xeon).", "r²SCAN optical spectrum in VASP, 4 runs (98 to 101 atoms): 653 to 1,266 s each on 16 vCPUs (AMD EPYC, Intel Xeon)."]}